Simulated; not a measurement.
{"formula": "HgZnCoF6", "space_group": "P-31c", "property": "refractive index and optical absorption", "method": {"name": "r²SCAN+U by independent particles, moved to HSE06's gap, without excitons, local fields, phonons or spin–orbit coupling", "program": "dft", "known_error": "We have no test on magnets, and in our tests on 54 other crystals with direct gaps over 1.2 eV, it missed the refractive index measured below the gap by 3% on average."}, "notes": ["In a magnet one shift for all transitions is crude, and those within an ion's own shell, which colour many such crystals, are missing. If p, d or f levels of Hg form a band edge, spin–orbit coupling mixes them, which can brighten a weak or forbidden transition, though not one that parity forbids, and can shrink the spread between polarisations.", "The onsets share the error of HSE06's gap. In our tests on 44 magnetic insulators of 3d metals, HSE06 missed the measured gap, mostly an edge of absorption, by 0.7 eV on average, and was usually too wide.", "The remaining notes are on the crystal's structure and ground state.", "In our tests on five chlorides and bromides, the gap in r²SCAN with a U was up to 1.5 eV too narrow. We have tested no fluoride, whose gap may be several eV too narrow.", "r²SCAN+U can choose the wrong magnetic order, or give one to a crystal that really has none."], "caution": "Some of these results are doubtful; see the notes after them.", "structure": {"cell": {"a": 5.346, "c": 9.62}, "sites": [["Hg", "2b", 0, 0, 0], ["Zn", "2c", "1/3", "2/3", 0.25], ["Co", "2d", "2/3", "1/3", 0.25], ["F", "12i", -0.0017, 0.3549, 0.6383]], "relaxed_in": "r²SCAN+U (U = 2.3 eV on Co)", "starting_structure": "a calculated one from the Alexandria database"}, "values": {"refractive_index_at_long_wavelengths": 1.63, "electronic_permittivity": 2.65, "refractive_index_at_589_nm": 1.66, "refractive_index_at_589_nm_by_polarisation": {"across c": 1.66, "along c": 1.64}, "birefringence_at_long_wavelengths": 0.016, "birefringence_at_589_nm": 0.018, "abbe_number": null, "onset_of_direct_absorption_at_1_per_μm_eV": 3.7, "onset_above_band_gap_eV": 1.21, "onset_of_direct_absorption_at_10_per_μm_eV": 4.99, "direct_absorption_at_589_nm_per_μm": 0, "efficiency_of_an_ideal_solar_cell_0.5_μm_thick_by_direct_absorption_percent": 2.6}, "ground_state": {"method": "r²SCAN+U", "program": "dft", "energy_above_hull_meV_per_atom": 26, "magnetic_order": "antiferromagnetic", "kind_of_order_is_decided_in_this_method": false}, "notes_on_the_results": {"notes": ["Every transition is moved up by 0.91 eV, which makes the least direct gap 2.49 eV, as in HSE06. That is also its band gap.", "The transition across r²SCAN+U's least direct gap is forbidden or nearly so: its Kane energy 2|p|²/m is under 0.01 eV. The first transition at that point whose mean Kane energy is 1 eV or more lies 2.69 eV higher.", "Direct absorption that is under 1 per μm, but can still matter in a thick piece, begins at the least direct gap of 2.49 eV.", "Some polarisation reaches 1 per μm at 3.58 eV, and at 3.92 eV all of them do, a spread of 0.35 eV. By axis, it is first reached at 3.59 eV across c and 3.92 eV along c.", "Up to 9 eV, the mean ε₂, smoothed by 0.1 eV, has peaks of 0.41 at 4.3 eV, 1.6 at 5.9 eV and 1.5 at 8.1 eV.", "The mean index rises by 0.0261 from 656 to 486 nm, for an Abbe number of 25.1, which doesn't count, since the crystal absorbs at or near those wavelengths.", "Sunlight (AM1.5G) offers 6.3 mA/cm² above the band gap of 2.49 eV, of which a film 500 nm thick on a mirror, with no reflection at its front, absorbs 1.3. With only the radiative loss of a perfect absorber with that gap, a film's efficiency would be 2.6%.", "The order of its spins splits polarisations that the given structure makes alike, so the spread of the onsets is unsure, and the birefringence may owe something to that order.", "The remaining notes are on the crystal's structure and ground state.", "The magnetic order is undecided, since the lowest states are too close to rank with confidence."]}, "run_times": {"this_property": ["HSE06 single point with band energies (36 atoms, 16 k-points, bands at 5 k-points, spin-polarised): 2.1 min on 32 vCPUs (Intel Xeon).", "r²SCAN+U single point with independent-particle optics (36 atoms, 96 k-points, 306 bands, k·p interpolation between the k-points, spin-polarised): 2.7 min on 16 vCPUs (Intel Xeon).", "r²SCAN+U single point with independent-particle optics (36 atoms, 96 k-points, 1 k-point for the optics, 71 empty bands, spin-polarised): 96 s on 16 vCPUs (Intel Xeon).", "Together these used 2.3 vCPU-hours."]}}